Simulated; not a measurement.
{"formula": "DyNiB4", "space_group": "I4/mmm", "property": "optical response and colour of a metal", "method": {"name": "r²SCAN", "program": "our DFT code", "known_error": "In our tests on 21 metals, its reflectance near 633 nm missed the measured one by 4 percentage points in the median, but by 19 to 28 in copper, TiN and AuAl₂, and in an earlier test by 38 in VN."}, "notes": ["The spectrum is that of independent particles, without local fields or spin–orbit coupling. The free electrons' damping isn't calculated, but taken as 0.1 eV. The transitions between bands are smeared by 0.1 eV, and their lifetimes, which would smooth peaks and dips, are left out.", "A reflectance is a flat surface's at normal incidence, and the colour is that of its mirror reflection in daylight. They and ε are means over polarisations. The film is free-standing and has that mean ε, and the sunlight is AM1.5G. The sphere is far smaller than the wavelength, and a value for a range is a mean over photon energy.", "The 4f electrons of Dy are held in the core, so every transition from or to them is missing.", "The lowest plasmon is taken as the first energy at which ε₁ rises through zero with an ε₂ under 2, or under 5 if that zero is sharp. The strongest peak of energy loss can lie far higher. Over 8 eV ε₁ often grazes zero, so the plasmon can be many eV wide, and another zero could have counted. Its energy hasn't been tested against measurement.", "The remaining notes are on the crystal's structure and ground state.", "Dy is calculated as trivalent, with its 4f electrons held in the core, so their moment and levels are left out. Its PAW file is pslibrary's, regenerated with an added f projector that was set by agreement with VASP."], "structure": {"cell": {"a": 7.5, "c": 8.493}, "sites": [["Dy", "4d", 0, 0.5, 0.25], ["Dy", "4e", 0, 0, 0.296], ["Ni", "8i", 0.2275, 0, 0], ["B", "16l", 0.2237, 0.3882, 0], ["B", "16m", 0.2329, 0.2329, 0.1525]], "relaxed_in": "r²SCAN", "starting_structure": "a calculated one from the Materials Project"}, "values": {"unscreened_plasma_energy_of_free_electrons_eV": 2.81, "polarisation_of_plasmon_and_onset": "none, as they are those of the mean ε", "lowest_plasmon_eV": 19.74, "interband_onset_eV": null, "reflectance_percent": {"450 nm": 43, "550 nm": 48, "633 nm": 50, "650 nm": 51}, "permittivity_at_633_nm": {"ε1": 0.92, "ε2": 17}, "interband_ε2": {"0.5 eV": 46, "0.75 eV": 40, "1 eV": 22, "1.25 eV": 22, "1.5 eV": 21, "2 eV": 17, "3 eV": 9.6, "5 eV": 7.5}, "colour_CIELAB": {"L*": 74, "a*": 0, "b*": 6, "C*": 6}, "sunlight_absorbed_by_an_opaque_piece_percent": 49, "daylight_through_a_10_nm_film_percent": 30, "width_of_hyperbolic_range_eV": 0.0, "absorption_of_a_small_sphere_in_water_um2_per_um3": {"400 to 700 nm": 18, "700 to 1350 nm": 6.1}, "mean_interband_ε2_from_800_to_2500_nm": 29}, "ground_state": {"method": "r²SCAN", "program": "our DFT code", "energy_above_hull_meV_per_atom": 0, "magnetic_order_without_4f_moments": "none"}, "notes_on_the_results": {"notes": ["The free electrons' plasma energy is 2.81 eV (2.8 across c and 2.9 along c). The mean ε₁ first rises through zero at 0.56 eV, but with an ε₂ of 48 that is too damped to count as a plasmon. The lowest zero that is sharp, or has little loss, is the plasmon at 19.74 eV.", "The mean ε₂ of the transitions between bands is already over 1 at 0.3 eV, the lowest energy that is looked at, so no onset is given. A clear window, in which it stays under 1 just above the plasmon, is looked for only where the plasmon lies under 5 eV.", "At 633 nm, depending on the polarisation, it reflects 52% across c and 45% along c, a contrast of 7 points.", "The absorption of a small sphere of it in water has no strong, clear peak between 0.5 and 5 eV, but rises to 44 μm² per μm³ by 5 eV. The sphere's plasmon needs ε₁ near −3.5 and a small ε₂.", "From 2.14 eV to 2.50 eV, ε₁ is negative for one polarisation and positive for another, and that is the widest of several such stretches. But to count as hyperbolic it has to be larger in size than ε₂ in both, and no such range is 0.05 eV wide. Within that stretch it comes nearest at 2.32 eV, where ε is −1.6 + 15i across c and 2.7 + 11i along c."]}, "run_times": {"this_property": ["Our DFT code, r²SCAN single point with independent-particle optics (24 atoms, 256 k-points, 121 empty bands): 36 min on 4 vCPUs (AMD EPYC)."]}}